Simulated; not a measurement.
{"formula": "Sr3P4O13", "space_group": "P-1", "property": "elastic stiffness", "method": {"name": "r²SCAN, from the stresses under strains of about 1% with the atoms relaxed, at 0 K", "program": "dft", "known_error": "In our tests of r²SCAN on semiconductors and insulators without moments, the bulk modulus was typically 6% from the measured one (167 crystals), and the shear modulus 4%, mostly too high (57)."}, "notes": ["The constants are the independent ones, in Voigt's notation, with x along a and y in the plane of a and b.", "The first three moduli are a polycrystal's, as Hill's means of Reuss's and Voigt's bounds, and they give the sound speeds and the Debye temperature. The hydrostatic bulk modulus is a single crystal's, in the limit of zero pressure. The minimum conductivity is Cahill's estimate of what vibrations alone would carry in the same solid fully disordered, at high temperature, and isn't the crystal's.", "An elastically stable crystal can still have unstable vibrations.", "The remaining notes are on the crystal's structure and ground state.", "The gap in r²SCAN is typically 20 to 30% too narrow, by our tests."], "values": {"bulk_modulus_GPa": 62.0, "shear_modulus_GPa": 31.9, "young_modulus_GPa": 81.6, "poisson_ratio": 0.28, "elastically_stable": true, "elastic_constants_GPa": {"C11": 126, "C12": 39.1, "C13": 44.4, "C22": 93.8, "C23": 42.1, "C33": 103, "C44": 39.3, "C55": 38.6, "C66": 29.3, "C14": 4.5, "C15": -1.6, "C16": -0.7, "C24": 17.0, "C25": -8.8, "C26": -11.6, "C34": -10.1, "C35": -10.2, "C36": 5.7, "C45": 6.0, "C46": -3.5, "C56": 2.2}, "density_g_per_cm3": 3.66, "hydrostatic_bulk_modulus_GPa": 60.1, "bulk_modulus_bounds_GPa": [60.1, 63.8], "shear_modulus_bounds_GPa": [29.1, 34.6], "universal_anisotropy_index": 1.0, "bulk_over_shear_modulus": 1.94, "young_moduli_along_x_y_z_GPa": [101, 56.5, 66.3], "linear_compressibilities_along_x_y_z_per_TPa": [3.96, 8.04, 4.66], "longitudinal_sound_speed_km_per_s": 5.34, "transverse_sound_speed_km_per_s": 2.95, "mean_sound_speed_km_per_s": 3.29, "debye_temperature_K": 411, "minimum_lattice_thermal_conductivity_W_per_m_K": 1.1}, "structure": {"cell": {"a": 7.285, "b": 7.732, "c": 10.184, "alpha": 102.32, "beta": 103.46, "gamma": 94.49}, "sites": [["Sr", "2i", 0.2074, 0.2173, 0.1374], ["Sr", "2i", 0.2528, 0.0223, 0.7591], ["Sr", "2i", 0.2852, 0.7703, 0.376], ["P", "2i", 0.1365, 0.4612, 0.86], ["P", "2i", 0.1698, 0.1914, 0.4884], ["P", "2i", 0.3249, 0.8111, 0.0241], ["P", "2i", 0.361, 0.538, 0.6545], ["O", "2i", 0.0273, 0.1799, 0.5737], ["O", "2i", 0.0442, 0.4864, 0.2141], ["O", "2i", 0.095, 0.129, 0.3325], ["O", "2i", 0.1248, 0.2821, 0.8936], ["O", "2i", 0.1635, 0.9003, 0.9521], ["O", "2i", 0.2349, 0.6027, 1.002], ["O", "2i", 0.2395, 0.4049, 0.5157], ["O", "2i", 0.2935, 0.4669, 0.7743], ["O", "2i", 0.3163, 0.7202, 0.6418], ["O", "2i", 0.3464, 0.1065, 0.5433], ["O", "2i", 0.3772, 0.8851, 0.181], ["O", "2i", 0.4332, 0.4865, 0.3181], ["O", "2i", 0.4948, 0.808, 0.9633]], "relaxed_in": "r²SCAN", "starting_structure": "a measured one from the Crystallography Open Database"}, "ground_state": {"method": "r²SCAN", "program": "dft", "energy_above_hull_meV_per_atom": 0, "magnetic_order": "none"}, "run_times": {"this_property": ["r²SCAN relaxation in a fixed cell for the elastic constants, 13 runs (40 atoms, 45 k-points): from 40 s (4 steps) to 75 s (8 steps) on 16 vCPUs (AMD EPYC), summing to 12 min."]}}